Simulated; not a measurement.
{"formula": "YBi2RuO8", "space_group": "Cmmm", "property": "plasma frequency and Fermi velocity", "method": {"name": "r²SCAN", "program": "The DFT code and BoltzTraP2 26.3.1", "known_error": "In our tests on 28 metals, its plasma frequencies missed the measured ones by 13% in the median and were mostly too high, most of all in the magnets Fe and FeSn, at 1.7 and 2.6 times the measured."}, "notes": ["BoltzTraP2 interpolated the bands from 1275 irreducible k-points. The sums over the Fermi surface are at 300 K, without spin–orbit coupling. The plasma frequency is Drude's, unscreened. All electrons are taken to have one mean free path λ, which isn't calculated. Correlations that make electrons heavier are left out.", "These are the figures of the magnetic order that is given, and can change much with that order.", "The remaining notes are on the crystal's structure and ground state.", "Without a U, r²SCAN can turn an insulating oxide or halide with moments into a metal.", "The magnetic orders were compared without spin–orbit coupling, which is strong on Ru, and can change which is lowest.", "r²SCAN can give a metal moments that are too large, or that the real one lacks, and can choose the wrong order."], "structure": {"cell": {"a": 6.97, "b": 7.039, "c": 6.762}, "sites": [["Y", "2a", 0, 0, 0], ["Bi", "4l", 0, 0.5, 0.2575], ["Ru", "2d", 0, 0, 0.5], ["O", "4i", 0, 0.316, 0], ["O", "4j", 0, 0.2779, 0.5], ["O", "8o", 0.1843, 0, 0.2785]], "relaxed_in": "r²SCAN", "starting_structure": "a calculated one from the Alexandria database"}, "values": {"plasma_frequency_eV": 1.64, "rms_fermi_velocity_1e5_m_per_s": 3.68, "resistivity_times_mean_free_path_1e-16_ohm_m2": 74.8, "lowest_plasma_frequency_eV": 1.14, "highest_plasma_frequency_eV": 2.12, "resistivity_times_mean_free_path_along_best_axis_1e-16_ohm_m2": 57.3, "resistivity_times_mean_free_path_along_worst_axis_1e-16_ohm_m2": 112}, "ground_state": {"method": "r²SCAN", "program": "dft", "energy_above_hull_meV_per_atom": 97, "magnetic_order": "antiferromagnetic"}, "notes_on_the_results": {"notes": ["The plasma frequency is 2.12 eV along a, 1.50 along b and 1.14 along c, with a root mean square of 1.64. On their own k-mesh, these sums have 0.10 states per eV and atom at the Fermi level.", "The resistivity times λ is 57.3 × 10⁻¹⁶ Ω m² along a, 72.8 along b and 112 along c, with a harmonic mean of 74.8.", "The remaining notes are on the crystal's structure and ground state.", "The crystal's relaxation began in space group P2/m with 12 atoms in the primitive cell, and ended within 0.03 Å of the higher symmetry of space group Cmmm."]}, "run_times": {"this_property": ["r²SCAN single point with band energies, 9 runs (24 atoms, 250 k-points, spin-polarised): from 41 s (bands at 75 k-points) to 88 s (bands at 320 k-points) on 16 vCPUs (AMD EPYC), summing to 9.4 min.", "BoltzTraP2, band interpolation and Boltzmann transport, 4 runs (24 atoms, 10 bands): from 3 s (75 irreducible k-points) to 8 s (1,275 irreducible k-points) on 4 vCPUs (AMD EPYC), summing to 17 s.", "Together these used 2.5 vCPU-hours."]}}